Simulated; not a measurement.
{"formula": "Ca2GaSn", "space_group": "Amm2", "property": "plasma frequency and Fermi velocity", "method": {"name": "r²SCAN", "program": "The DFT code and BoltzTraP2 26.3.1", "known_error": "In our tests on 28 metals, its plasma frequencies missed the measured ones by 13% in the median and were mostly too high, most of all in the magnets Fe and FeSn, at 1.7 and 2.6 times the measured."}, "notes": ["BoltzTraP2 interpolated the bands from 288 irreducible k-points. The sums over the Fermi surface are at 300 K, without spin–orbit coupling. The plasma frequency is Drude's, unscreened. All electrons are taken to have one mean free path λ, which isn't calculated. Correlations that make electrons heavier are left out."], "values": {"plasma_frequency_eV": 2.58, "rms_fermi_velocity_1e5_m_per_s": 5.16, "resistivity_times_mean_free_path_1e-16_ohm_m2": 40.3, "lowest_plasma_frequency_eV": 1.35, "highest_plasma_frequency_eV": 3.9, "resistivity_times_mean_free_path_along_best_axis_1e-16_ohm_m2": 18.4, "resistivity_times_mean_free_path_along_worst_axis_1e-16_ohm_m2": 110}, "structure": {"cell": {"a": 4.345, "b": 4.593, "c": 11.36}, "sites": [["Ca", "2a", 0, 0, 0], ["Ca", "2b", 0.5, 0, 0.2784], ["Ga", "2a", 0, 0, 0.7176], ["Sn", "2b", 0.5, 0, 0.5676]], "relaxed_in": "r²SCAN", "starting_structure": "a calculated one from the Materials Project"}, "ground_state": {"method": "r²SCAN", "program": "dft", "energy_above_hull_meV_per_atom": 17, "magnetic_order": "none"}, "notes_on_the_results": {"notes": ["The plasma frequency is 3.90 eV along b, 1.69 along a and 1.35 along c, with a root mean square of 2.58. On their own k-mesh, these sums have 0.27 states per eV and atom at the Fermi level.", "The resistivity times λ is 18.4 × 10⁻¹⁶ Ω m² along b, 90.9 along a and 110 along c, with a harmonic mean of 40.3."]}, "run_times": {"this_property": ["r²SCAN single point with band energies, 3 runs (4 atoms, 420 k-points): from 18 s (bands at 125 k-points) to 24 s (bands at 320 k-points) on 4 vCPUs (AMD EPYC), summing to 65 s.", "BoltzTraP2, band interpolation and Boltzmann transport, 2 runs (4 atoms, 3 bands): 3 s (288 irreducible k-points) and 4 s (125 irreducible k-points) on 4 vCPUs (Intel Xeon).", "Together these used 4.8 vCPU-minutes."]}}